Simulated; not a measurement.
{"formula": "La8Co2Rh3", "space_group": "C2/m", "property": "relaxed structure and formation energy", "method": {"name": "r²SCAN", "program": "dft", "known_error": "On alloys and other crystals with few anions or none in our tests, it missed measured formation enthalpies by 0.05 eV per atom and volumes by 1.5% on average. Its competing phases and elements may have used any of our builds. Put on one zero, their energies agreed within 0.13 meV per atom in nine of ten, but about one magnetic run in fifty ended in another state."}, "notes": ["A learned potential took the relaxation's first steps, and DFT finished it. No distortion of lower symmetry was looked for, except any that an order of spins or orbitals brings, so the crystal may be unstable against one.", "The hull is built from a list of measured and predicted phases of these elements, in the same method. Most of those were relaxed by a learned potential and then loosely by DFT, which in a few left the potential's cell as it was.", "In our tests the cohesive energies of 22 transition metals missed by 0.4 eV per atom on average, and a compound carries its elements' errors in proportion.", "The states at the Fermi level are averaged over about 0.1 eV.", "A label such as La1 counts that element's sites, in the structure's order.", "The formation energy is relative to double hcp La, ferromagnetic fcc Co (lower in r²SCAN than its usual form) and fcc Rh.", "Our list of phases has no other structure of this formula, so none was compared.", "r²SCAN puts the magnetic metals Cr, Fe and Co too low in energy beside many of their compounds, so one that has been made can seem unstable, most of all where that element is among its competing phases. In our tests, the formation energies of CoSb, Co₂P, Zr₂Co, HfCo₂, FeGe, FeSi and Cr₃Si lay about 0.1 to 0.2 eV per atom above measured ones, but those of Pt's alloys with Cr or Fe (CrPt₃, FePt, FePt₃ and Fe₃Pt) lay about as far below."], "structure": {"cell": {"a": 12.901, "b": 8.327, "c": 7.077, "beta": 90.93}, "sites": [["La", "4i", 0.1137, 0, 0.3365], ["La", "4i", 0.386, 0, 0.6875], ["La", "8j", 0.1362, 0.2533, 0.8407], ["Co", "4i", 0.2287, 0, 0.987], ["Rh", "2a", 0, 0, 0], ["Rh", "4h", 0, 0.2628, 0.5]], "relaxed_in": "r²SCAN", "before_relaxation": {"source": "a calculated one from the Alexandria database", "space_group": "C2/m", "cell": {"a": 12.912, "b": 8.368, "c": 7.061, "beta": 90.07}, "sites": [["La", "4i", 0.1167, 0, 0.3355], ["La", "4i", 0.3808, 0, 0.6859], ["La", "8j", 0.1331, 0.2557, 0.8392], ["Co", "4i", 0.233, 0, 0.9916], ["Rh", "2a", 0, 0, 0], ["Rh", "4h", 0, 0.2628, 0.5]]}}, "values": {"formation_energy_eV_per_atom": -0.364, "energy_above_hull_meV_per_atom": 87, "cohesive_energy_eV_per_atom": 4.77, "band_gap_eV": 0.0, "states_at_fermi_level_per_eV_per_atom": 0.53, "unenhanced_sommerfeld_coefficient_mJ_per_K2_per_mol_of_atoms": 1.25, "density_g_per_cm3": 6.72, "volume_Å3_per_atom": 29.24, "magnetic_order": "none", "dimensions_of_bonding": 3, "is_polar": false, "nearest_neighbours_Å": {"La–Co": 2.63, "La–Rh": 2.78}, "neighbours": {"La1": "3 Rh (1 at 2.78 and 2 at 2.89 Å), 1 Co at 2.91 Å and 1 La at 3.77 Å", "La2": "2 Rh at 2.81 Å, 1 Co at 2.96 Å and 7 La at 3.94 to 4.02 Å", "La3": "2 Co at 2.63 and 2.95 Å, 2 Rh at 2.96 and 2.98 Å and 12 La at 3.67 to 4.27 Å", "Co": "6 La at 2.63 to 2.96 Å and 1 Rh at 2.95 Å", "Rh1": "6 La (2 at 2.78 and 4 at 2.98 Å) and 2 Co at 2.95 Å", "Rh2": "6 La (2 at 2.81, 2 at 2.89 and 2 at 2.96 Å) [octahedron, angles 81 to 95°]"}, "shortest_distances_of_other_pairs_Å": {"Rh–Rh": 3.95}, "lowest_mixture_of_other_formulas": [{"formula": "La7Rh3", "space_group": "P6_3mc", "share_of_atoms": 0.769, "formation_energy_eV_per_atom": -0.572, "structure_is_from": "the Materials Project"}, {"formula": "LaCo3", "space_group": "R-3m", "share_of_atoms": 0.154, "formation_energy_eV_per_atom": -0.036, "structure_is_from": "Alexandria"}, {"formula": "LaCo", "space_group": "P6_3/mmc", "share_of_atoms": 0.077, "formation_energy_eV_per_atom": -0.07, "structure_is_from": "our own calculations"}], "energy_above_that_mixture_meV_per_atom": 87}, "notes_on_the_results": {"notes": ["No lower state came from starting with parallel spins."]}, "run_times": {"relaxation_and_ground_state": ["The learned potential PET-OMat, first guess at the structure, which DFT may not use (13 atoms): 7 s on 4 vCPUs (Intel Xeon).", "r²SCAN single point (13 atoms, 30 k-points, spin-polarised): 91 s on 4 vCPUs (Intel Xeon).", "r²SCAN single point, 4 runs (13 atoms): from 14 s (120 k-points, light settings) to 29 s (120 k-points, spin-polarised, light settings) on 16 vCPUs, summing to 88 s.", "r²SCAN relaxation (13 atoms, 135 k-points, 7 steps): 46 s on 16 vCPUs (Intel Xeon).", "r²SCAN single point with band energies (13 atoms, 120 k-points, bands at 164 k-points): 54 s on 16 vCPUs (Intel Xeon).", "Together these used 57 vCPU-minutes."]}}